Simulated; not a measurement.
{"formula": "Fr2TlVF6", "space_group": "R-3m", "property": "Bader charges", "method": {"name": "r²SCAN+U (U = 1 eV on V), with Bader's analysis of the density", "program": "our DFT code", "known_error": "In our tests on over 100 crystals, our DFT code's and VASP's mean charges of an element differed by 0.01 e in the median, and by about 0.3 e at most, in perchlorates, where our DFT code's match a calculation with all the electrons."}, "notes": ["A Bader charge is not an oxidation state: in a salt it's usually smaller, and in an alloy it also counts how the atoms share the space.", "Our own script averages the atoms' charges, and gives any maximum of the density on a bond between two like atoms of a non-metal or metalloid to those atoms.", "The values leave out spin–orbit coupling.", "The remaining notes are on the crystal's structure and ground state.", "Nearly all the compounds of Fr from which the hull is built are copies of like elements' compounds, so a missing competing phase is likelier than usual.", "In our tests on five chlorides and bromides, the gap in r²SCAN with a U was up to 1.5 eV too narrow. We have tested no fluoride, whose gap may be several eV too narrow.", "r²SCAN+U can choose the wrong magnetic order, or give one to a crystal that really has none.", "With a U, an order of the d orbitals can distort a crystal far more than it really does."], "caution": "The crystal's structure or ground state is in some doubt; see the notes after the results.", "values": {"mean_charges_e": {"Fr": 0.93, "Tl": 0.88, "V": 2.11, "F": -0.81}, "mean_basin_volumes_Å3": {"Fr": 38.0, "Tl": 26.8, "V": 7.7, "F": 15.2}}, "structure": {"cell": {"a": 6.571, "c": 16.182}, "sites": [["Fr", "6c", 0, 0, 0.2492], ["Tl", "3a", 0, 0, 0], ["V", "3b", 0, 0, 0.5], ["F", "18h", 0.14, 0.86, 0.5698]], "relaxed_in": "r²SCAN+U (U = 1 eV on V)", "starting_structure": "a guess, made by putting other elements into another crystal's structure, with its cell estimated from like compounds, by learned potentials and a fit to DFT's volumes"}, "ground_state": {"method": "r²SCAN+U", "program": "our DFT code", "energy_above_hull_meV_per_atom": 0, "magnetic_order": "ferromagnetic", "kind_of_order_is_decided_in_this_method": false}, "notes_on_the_results": {"notes": ["The remaining notes are on the crystal's structure and ground state.", "The crystal's structure is within 0.1 Å of space group Fm-3m.", "The crystal's relaxation began in space group Fm-3m with 10 atoms in the primitive cell, and didn't keep that symmetry.", "The magnetic order is undecided, since the lowest states are too close to rank with confidence."]}, "run_times": {"this_property": ["Our DFT code, r²SCAN+U single point with Bader charges (10 atoms, 6×6×6 k-mesh, spin-polarised): 30 s on 4 vCPUs (AMD EPYC)."]}}